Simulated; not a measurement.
{"formula": "PuBr2F", "space_group": "P6_3/mmc", "property": "magnetic ground state among collinear orders", "method": {"name": "r²SCAN+rVV10", "program": "dft", "known_error": "On compounds of Ce, Yb and the actinides in our tests, it told rightly whether a magnet has a net moment or is an antiferromagnet in 29 of 41, and gave moments to 30 of 43 that have no magnetic order."}, "notes": ["The moments are spins alone, and a site's is that within a sphere whose radius is about 0.4 of its atom's shortest bond.", "The values with spin–orbit coupling rest on a further run, with no atom moved and the spins started along c. All the others leave it out.", "A partly filled 5f shell has several states in r²SCAN, and a calculation can end in one that is up to 0.1 eV per atom above the lowest, with another gap and another ranking of the magnetic orders.", "The moments on plutonium are the spins alone, without the orbital moment, which opposes the spin and is usually as large or larger. The real moments on plutonium, and their order, may be quite different, or they may vanish. With five 5f electrons plutonium's real moment is about 1 μB at most, and with six it is zero, so a larger spin here doesn't mean a larger real moment.", "r²SCAN puts the filled 5f levels of plutonium too high and the empty ones too low, so the real gap may be much wider than r²SCAN's, as it was by 1.5 to 2 eV in our tests of three dioxides.", "The ground state's two gaps alone don't show whether spin–orbit coupling has inverted the bands."], "caution": "Some of these results are doubtful; see the notes after them.", "values": {"magnetic_order": "ferromagnetic", "kind_of_order_is_decided_in_this_method": false, "net_moment_μB_per_formula_unit": 5.0, "magnetisation_T": 0.57, "site_moments_μB": {"Pu": 4.46}, "with_spin_orbit": {"sizes_of_spin_moments_μB": {"Pu": 4.29}, "net_spin_moment_μB_per_formula_unit": 4.84}, "without_it_on_the_same_k_points": {"sizes_of_spin_moments_μB": {"Pu": 4.46}, "net_spin_moment_μB_per_formula_unit": 5.0}, "list_of_orders_from_another_structure_or_filling": [{"order": "spins opposed in none of the Pu–Pu pairs at 4.11 Å and half at 6.95 Å", "energy_meV_per_magnetic_atom": -0.1}, {"order": "parallel spins", "energy_meV_per_magnetic_atom": 0}, {"order": "spins opposed in none of the Pu–Pu pairs at 4.11 Å and all at 6.95 Å", "energy_meV_per_magnetic_atom": 0.9}, {"order": "spins opposed in 2/3 of the Pu–Pu pairs at 4.11 Å and none at 6.95 Å", "energy_meV_per_magnetic_atom": 4.3}]}, "structure": {"cell": {"a": 4.112, "c": 13.894}, "sites": [["Pu", "2b", 0, 0, 0.25], ["Br", "4f", "1/3", "2/3", 0.6103], ["F", "2c", "1/3", "2/3", 0.25]], "relaxed_in": "r²SCAN+rVV10", "starting_structure": "a calculated one, made by putting other elements into a structure from the Materials Project or the Crystallography Open Database and relaxing it with the learned potential PET-OMat"}, "ground_state": {"method": "r²SCAN+rVV10", "program": "dft", "energy_above_hull_meV_per_atom": 0}, "notes_on_the_results": {"notes": ["By their coarse meshes of k-points, the list's energies can be several meV off.", "The runs in the list of orders had another structure, spin state or filling of the orbitals than the ground state, so their energies don't measure the coupling of its spins.", "The magnetic order is undecided, since the lowest states are too close to rank with confidence. One of them has opposed spins and no net moment, and the values are for another.", "This is the lowest state found from 19 collinear starts. The list's distances and energies, per Pu, are from rougher runs with fewer k-points, on one structure close to the final one. With the two compared states relaxed and with the full k-points, the best other state of short period lies 0.2 meV per Pu higher. An order that turns over less often, as with two layers up and two down, lies closer to parallel spins, at +0.1 meV per Pu with the full k-points, but isn't counted as the best other state. The list leaves out further states, from +4.4 up.", "Parallel spins gain 121 meV per Pu on leaving the crystal's symmetry, under which the electrons share a degenerate level's orbitals equally. That comes from filling some of those orbitals rather than others, together with the distortion, and mostly from the filling if the atoms hardly move.", "Spin–orbit coupling, which the search of orders leaves out, splits an f shell's levels by itself, so the real crystal may gain nothing by distorting.", "A distortion to a lower symmetry shifts atoms by up to 0.03 Å, which is averaged out in the structure that is given."]}}